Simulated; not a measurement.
{"formula": "Fe2As", "space_group": "P4/nmm", "property": "relaxed structure and ground state", "method": {"name": "BEEF-vdW", "program": "VASP 6.6.1", "in_general": "The crystal is relaxed with density functional theory in VASP, a plane-wave PAW code, using BEEF-vdW, a nonlocal van der Waals functional that was trained on molecules, solids and surfaces, with spin. DFT starts from a learned potential's guess (PET-MAD or PET-OMat) where that lies near the starting structure, and from the starting structure too where the guess goes far. A few collinear magnetic orders are tried wherever a moment survives, and the relaxation keeps the starting symmetry unless such an order lowers it. All this is at 0 K, for perfectly ordered crystals, without zero-point energy, spin–orbit coupling or a Hubbard U. VASP gives the energies, forces and stresses, and our own optimiser moves the atoms and the cell, with the stress corrected for the finite cutoff."}, "values": {"volume_Å3_per_atom": 13.72, "density_g_per_cm3": 7.53, "formation_energy_eV_per_atom": -0.012, "band_gap_eV": 0.0, "magnetic_order": "antiferromagnetic", "net_spin_moment_μB_per_formula_unit": 0.0, "largest_atomic_spin_moment_μB": 2.64}, "structure": {"origin_choice": 2, "cell": {"a": 3.785, "c": 5.745}, "sites": [["Fe", "2a", 0.75, 0.25, 0], ["Fe", "2c", 0.25, 0.25, 0.3004], ["As", "2c", 0.25, 0.25, 0.7259]], "relaxed_in": "BEEF-vdW", "starting_structure": "a measured one from the Crystallography Open Database", "before_relaxation": {"space_group": "P4/nmm", "origin_choice": 2, "cell": {"a": 3.627, "c": 5.973}, "sites": [["Fe", "2a", 0.75, 0.25, 0], ["Fe", "2c", 0.25, 0.25, 0.33], ["As", "2c", 0.25, 0.25, 0.735]]}}, "measured": ["Measured at an unlisted temperature: a = 3.627 Å and c = 5.973 Å (Arkiv foer Kemi, Mineralogi och Geologi, B 12, 1, 1935; COD 1011298). Cells that old were often given in kX units, and so may be 0.2% too short. The relaxed volume is 4.8% larger. In the measured cell, the relaxed fractional coordinates put every atom within 0.18 Å of its measured place. One Fe atom's 4 nearest Fe in the measured crystal lie at a mean of 2.68 Å, and in the relaxed one the same atoms lie at a mean of 2.56 Å. Either the calculation or the measurement may be at fault, since published coordinates are often much less sure than the cell."], "notes_on_the_results": {"notes": ["Relaxed Fe₂As: space group P4/nmm, 6 atoms in the primitive cell, 13.72 Å³ per atom, 7.53 g/cm³", "Neighbours: Fe1 has 4 As at 2.46 Å and 8 Fe (4 at 2.56 and 4 at 2.68 Å) [FeAs₄ tetrahedron, angles 100 to 114°]. Fe2 has 5 As (1 at 2.44 and 4 at 2.68 Å) and 4 Fe at 2.56 Å [1 more As at 3.30 Å]. As has 9 Fe (1 at 2.44, 4 at 2.46 and 4 at 2.68 Å).", "DFT ends in this structure both from the starting structure and from a learned potential's guess.", "Formation energy: −0.012 eV per atom, from ferromagnetic bcc Fe (space group Im-3m) and grey As (space group R-3m).", "Magnetism: antiferromagnetic, with no net moment. Spins are parallel out to 2.68 Å, and opposed in all of the Fe2–Fe2 pairs at 3.52 Å and in none of the Fe1–Fe1 pairs at 3.79 Å. The spins form (001) layers 1.7 to 2.3 Å apart, three up and three down. The moments within atomic spheres, whose radii are about 0.4 of each atom's shortest bond and so grow with it, are Fe1 ±1.99, Fe2 ±2.64 μB.", "This is the lowest state found from 21 collinear starts. On the structure relaxed from parallel spins, rougher runs with fewer k-points give the states these energies in meV per Fe, by the share of pairs that are opposed: this order (none of Fe1–Fe2 at 2.54 Å, none of Fe1–Fe1 at 2.67 Å and all of Fe2–Fe2 at 3.64 Å), −1.6; parallel, 0; 1/4 of Fe1–Fe2 at 2.54 Å, half of Fe1–Fe1 at 2.67 Å and half of Fe2–Fe2 at 3.64 Å, +33; all of Fe1–Fe2 at 2.54 Å, none of Fe1–Fe1 at 2.67 Å and none of Fe2–Fe2 at 3.64 Å, +182. With each relaxed and with the full k-points, this state lies 9.4 meV per Fe below parallel spins. The list leaves out further states, from +34 up.", "Band gap (BEEF-vdW): none, so it is a metal. The density of states at the Fermi level, averaged over about 0.1 eV, is 0.65 per eV per atom."]}, "run_times": {"this_calculation": ["VASP, BEEF-vdW single point, 58 runs: from 26 s (6 atoms, 294 k-points, light settings) to 2.2 h (12 atoms, 144 k-points, spin-polarised, light settings) on 16 vCPUs, summing to 9.4 h.", "VASP, BEEF-vdW single point (24 atoms, 90 k-points, spin-polarised, light settings): 19 min on 32 vCPUs (Intel Xeon).", "The learned potential PET-OMat, finite-difference Hessian to precondition DFT's relaxation, 14 runs: from 9 s (12 atoms) to 15 s (6 atoms) on 4 vCPUs, summing to 2.6 min.", "VASP, BEEF-vdW relaxation, 14 runs (spin-polarised): from 5.0 min (6 atoms, 256 k-points, 3 steps) to 49 min (12 atoms, 120 k-points, 12 steps) on 16 vCPUs, summing to 5.0 h.", "VASP, BEEF-vdW single point with band energies (12 atoms, 288 k-points, bands at 102 k-points, spin-polarised): 16 min on 16 vCPUs (AMD EPYC).", "Together these used 246 vCPU-hours."]}}